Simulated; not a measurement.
{"formula": "C36H12F4N4", "space_group": "P-1", "property": "effective masses", "method": {"name": "r²SCAN+rVV10 without spin–orbit coupling or phonons, as the bare bands' conductivity masses, averaged over each edge's carriers at 300 K", "program": "The DFT code and BoltzTraP2 26.3.1", "known_error": "We have no test on crystals of molecules, whose masses depend strongly on the functional, and whose real carriers often hop as small polarons."}, "notes": ["A carrier's mass is the harmonic mean over directions.", "The distance to the next band is the least at one k-point, among the states within 0.1 eV of the edge.", "Values are capped at 50 mₑ. A heavier mass is only rough, and the interpolation's noise can make it far too light.", "Coordinates of k are in the reciprocal axes of the conventional cell."], "caution": "The crystal's structure or ground state is in some doubt; see the notes after the results.", "structure": {"cell": {"a": 6.888, "b": 8.556, "c": 11.21, "alpha": 109.78, "beta": 105.17, "gamma": 90.19}, "sites": [["C", "2i", 0.0223, 0.1942, 0.2511], ["C", "2i", 0.0432, 0.1184, 0.4448], ["C", "2i", 0.0596, 0.0407, 0.6388], ["C", "2i", 0.0765, 0.9603, 0.8296], ["C", "2i", 0.0868, 0.2366, 0.3896], ["C", "2i", 0.1029, 0.1588, 0.5835], ["C", "2i", 0.1193, 0.0816, 0.7775], ["C", "2i", 0.1944, 0.3932, 0.4756], ["C", "2i", 0.2078, 0.3174, 0.6673], ["C", "2i", 0.221, 0.2417, 0.8589], ["C", "2i", 0.2531, 0.4323, 0.6095], ["C", "2i", 0.2643, 0.3555, 0.8053], ["C", "2i", 0.2848, 0.8073, 0.1238], ["C", "2i", 0.3971, 0.8506, 0.4087], ["C", "2i", 0.3963, 0.9522, 0.2257], ["C", "2i", 0.445, 0.0766, 0.1781], ["C", "2i", 0.4458, 0.8752, 0.5398], ["C", "2i", 0.4476, 0.9746, 0.3599], ["H", "2i", 0.0511, 0.2854, 0.2084], ["H", "2i", 0.1261, 0.9909, 0.9357], ["H", "2i", 0.2279, 0.482, 0.4322], ["H", "2i", 0.2652, 0.2729, 0.965], ["H", "2i", 0.334, 0.5524, 0.6747], ["H", "2i", 0.3412, 0.4776, 0.8689], ["N", "2i", 0.1901, 0.6961, 0.0346], ["N", "2i", 0.4801, 0.1735, 0.1332], ["F", "2i", 0.2977, 0.7058, 0.3238], ["F", "2i", 0.39, 0.7527, 0.5754]], "relaxed_in": "r²SCAN+rVV10", "starting_structure": "a measured one from the Crystallography Open Database"}, "values": {"electron_mass_mₑ": 2.5, "electron_masses_by_direction_mₑ": {"along a": 0.89, "at 3° from the normal to the ab plane": 17, "at 3° from b": "over 50"}, "electron_density_of_states_mass_mₑ": 4.1, "effective_density_of_conduction_states_at_300_K_per_cm3": 2.1e+20, "conduction_bottom_at": "zone-boundary point k = (0, 0.5, 0)", "distance_to_the_next_conduction_band_eV": 2.17, "hole_mass_mₑ": 2.8, "hole_masses_by_direction_mₑ": {"at 2° from a": 1.6, "along b": 2.6, "at 2° from the normal to the ab plane": 26}, "hole_density_of_states_mass_mₑ": 3.8, "effective_density_of_valence_states_at_300_K_per_cm3": 1.9e+20, "valence_top_at": "Γ", "distance_to_the_next_valence_band_eV": 0.03}, "ground_state": {"method": "r²SCAN+rVV10", "program": "dft", "energy_above_hull_meV_per_atom": 357, "magnetic_order": "none"}, "notes_on_the_results": {"notes": ["Electrons, whose edge lies at the zone-boundary point k = (0, 0.5, 0): 0.89 mₑ along a, 16.7 at 3° from the normal to the ab plane and 84 at 3° from b, with a harmonic mean of 2.52. Their density-of-states mass, with all bands and valleys, is 4.13 mₑ. At the edge's own wavevector, the next band lies 2.30 eV higher. Among the states within 0.1 eV of the edge, that vertical distance falls to about 2.17 eV.", "The remaining notes are on the crystal's structure and ground state.", "In our tests on crystals of molecules, so narrow a gap in r²SCAN+rVV10 was typically 25 to 40% narrower than HSE06's, which may itself be too narrow."]}, "run_times": {"this_property": ["r²SCAN+rVV10 single point with band energies, 5 runs (56 atoms, 48 k-points): from 24 s (bands at 272 k-points) to 51 s (bands at 213 k-points) on 16 vCPUs, summing to 3.6 min.", "BoltzTraP2, band interpolation and Boltzmann transport (56 atoms, 3 bands, 511 irreducible k-points): 4 s on 4 vCPUs (AMD EPYC).", "Together these used 58 vCPU-minutes."]}}